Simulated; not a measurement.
{"formula": "Cr2Ni5Rh2", "space_group": "P-1", "property": "electric field gradients and quadrupole couplings", "method": {"name": "r²SCAN", "program": "our DFT code", "known_error": "In our tests on 74 crystals, none a known magnet or with a U, 83 quadrupole couplings lay typically 10% from the measured ones, but small ones can be far off, and in four salts with nearly degenerate d orbitals Fe's Mössbauer splittings were mostly 1.6 to 3 times too large."}, "notes": ["The gradients are for atoms at rest. Vzz is the tensor's principal value of largest size. A coupling is the size of eQVzz/h, for the isotope's tabulated quadrupole moment Q (Stone, IAEA, INDC(NDS)-0833, 2021). A site's number counts its element's sites in the structure's order.", "The remaining notes are on the crystal's structure and ground state.", "r²SCAN puts the magnetic metals Cr, Fe and Co too low in energy beside many of their compounds, so one that has been made can seem unstable, most of all where that element is among its competing phases.", "r²SCAN can give a metal moments that are too large, or that the real one lacks, and can choose the wrong order."], "caution": "Some of these results are doubtful; see the notes after them.", "structure": {"cell": {"a": 4.427, "b": 4.439, "c": 5.706, "alpha": 75.27, "beta": 82.67, "gamma": 80.73}, "sites": [["Cr", "2i", 0.1116, 0.5593, 0.7782], ["Ni", "1a", 0, 0, 0], ["Ni", "2i", 0.2262, 0.1029, 0.5528], ["Ni", "2i", 0.4427, 0.2146, 0.1138], ["Rh", "2i", 0.3298, 0.6686, 0.3237]], "relaxed_in": "r²SCAN", "starting_structure": "a calculated one from the Alexandria database"}, "values": {"sites": {"Cr": {"Vzz_1e21_V_per_m2": -1.46, "asymmetry": 0.67, "isotope": "53Cr", "quadrupole_coupling_size_MHz": 5.3, "highest_NQR_line_MHz": 2.84}, "Ni1": {"Vzz_1e21_V_per_m2": -2.99, "asymmetry": 0.48, "isotope": "61Ni", "quadrupole_coupling_size_MHz": 11.7, "highest_NQR_line_MHz": 6.08}, "Ni2": {"Vzz_1e21_V_per_m2": 1.35, "asymmetry": 0.82, "isotope": "61Ni", "quadrupole_coupling_size_MHz": 5.27, "highest_NQR_line_MHz": 2.92}, "Ni3": {"Vzz_1e21_V_per_m2": -1.27, "asymmetry": 0.87, "isotope": "61Ni", "quadrupole_coupling_size_MHz": 4.98, "highest_NQR_line_MHz": 2.79}, "Rh": {"Vzz_1e21_V_per_m2": 3.37, "asymmetry": 0.52}}}, "ground_state": {"method": "r²SCAN", "program": "our DFT code", "energy_above_hull_meV_per_atom": 87, "magnetic_order": "ferrimagnetic", "kind_of_order_is_decided_in_this_method": false}, "notes_on_the_results": {"notes": ["By Löwdin's projections, Cr's d orbitals hold 5.03 electrons, and dxy + dx²−y² − (dxz + dyz)/2 − dz² is −0.07, with z along the axis of Vzz. These counts move charge from anions to cations, so they compare only between sites with like neighbours, and to about 0.03 electron. A positive imbalance makes Vzz more positive, but uneven p orbitals, which aren't counted, often outweigh it.", "The gradient at Ni1, Ni2 and Ni3 is less sure than the known error says. In our repeats of gradients over 0.3 × 10²¹ V/m² that passed our other checks, our DFT code's and VASP's sizes differed by over a quarter at 17 of 48 sites of Ni and 12 of 44 of Ir, against 4% of all others.", "At Ni1, Ni2, Ni3 and Rh, a coarser mesh of k-points may change the gradient by up to a quarter, or by 0.04 × 10²¹ V/m² where it is small.", "The gradients are those of the magnetic state, whose order, uneven filling of the orbitals or slight distortion can give a site a gradient or an asymmetry that the structure's symmetry forbids. Where it makes a site's atoms differ, the largest is given. Vzz runs from −1.46 to −0.68 at Cr, from −2.99 to −2.79 at Ni1, from +0.83 to +1.35 at Ni2, from −1.27 to −0.78 at Ni3 and from +2.24 to +3.37 at Rh. An NQR line leaves out the hyperfine field of that order, which would split it.", "Where the asymmetry is near 1, Vzz's sign and axis say little.", "The remaining notes are on the crystal's structure and ground state.", "The magnetic order is undecided, since the lowest states are too close to rank with confidence.", "In its magnetic order, a distortion shifts atoms by up to 0.01 Å, which is averaged out in the structure that is given."]}, "run_times": {"this_property": ["Our DFT code, r²SCAN single point with electric field gradients, 2 runs (18 atoms, spin-polarised): 7.8 min (448 k-points) and 18 min (960 k-points) on 16 vCPUs (Intel Xeon).", "Our DFT code, r²SCAN single point (18 atoms, 480 k-points, spin-polarised): 6.9 min on 16 vCPUs (Intel Xeon).", "Together these used 8.8 vCPU-hours."]}}